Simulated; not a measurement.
{"formula": "LaIrP2", "space_group": "R-3m", "property": "relaxed structure and formation energy", "method": {"name": "r²SCAN", "program": "dft", "known_error": "On compounds other than oxides and halides in our tests, it missed measured formation enthalpies by 0.06 eV per atom and volumes by 1.6% on average. Its competing phases and elements may have used any of our builds. Put on one zero, their energies agreed within 0.13 meV per atom in nine of ten, but about one magnetic run in fifty ended in another state."}, "notes": ["A learned potential took the relaxation's first steps, and DFT finished it. No distortion of lower symmetry was looked for, except any that an order of spins or orbitals brings, so the crystal may be unstable against one.", "The values with spin–orbit coupling rest on a further run, with no atom moved. All the others leave it out.", "The hull is built from a list of measured and predicted phases of these elements, in the same method. Most of those were relaxed by a learned potential and then loosely by DFT, which in a few left the potential's cell as it was.", "In our tests the cohesive energies of 22 transition metals missed by 0.4 eV per atom on average, and a compound carries its elements' errors in proportion.", "The formation energy is relative to double hcp La, fcc Ir and black P (measured enthalpies usually start from red P or else from white P, which lies higher).", "Our list of phases has no other structure of this formula, so none was compared."], "caution": "Some of these results are doubtful; see the notes after them.", "structure": {"cell": {"a": 3.925, "c": 16.82}, "sites": [["La", "3a", 0, 0, 0], ["Ir", "3b", 0, 0, 0.5], ["P", "6c", 0, 0, 0.2242]], "relaxed_in": "r²SCAN", "before_relaxation": {"source": "a calculated one from the Alexandria database", "space_group": "R-3m", "cell": {"a": 3.949, "c": 16.659}, "sites": [["La", "3a", 0, 0, 0], ["Ir", "3b", 0, 0, 0.5], ["P", "6c", 0, 0, 0.224]]}}, "values": {"formation_energy_eV_per_atom": -1.217, "energy_above_hull_meV_per_atom": 78, "cohesive_energy_eV_per_atom": 5.67, "band_gap_eV": 0.0, "states_at_fermi_level_per_eV_per_atom": 0.007, "unenhanced_sommerfeld_coefficient_mJ_per_K2_per_mol_of_atoms": 0.016, "density_g_per_cm3": 8.72, "volume_Å3_per_atom": 18.7, "magnetic_order": "none", "formation_energy_with_spin_orbit_eV_per_atom": -1.21, "band_gap_with_spin_orbit_eV": 0.0, "states_at_fermi_level_with_spin_orbit_per_eV_per_atom": 0.008, "dimensions_of_bonding": 3, "is_polar": false, "nearest_neighbours_Å": {"Ir–P": 2.46, "La–P": 2.92}, "neighbours": {"La": "6 P at 2.92 Å, 6 Ir at 3.60 Å and 6 La at 3.93 Å [LaP₆ octahedron, angles 85 to 95°; 2 more P at 3.77 Å]", "Ir": "6 P at 2.46 Å", "P": "3 Ir at 2.46 Å and 3 La at 2.92 Å"}, "shortest_distances_of_other_pairs_Å": {"Ir–Ir": 3.93}, "lowest_mixture_of_other_formulas": [{"formula": "LaIr2P2", "space_group": "C2", "share_of_atoms": 0.417, "formation_energy_eV_per_atom": -1.153, "structure_is_from": "our own calculations"}, {"formula": "LaP", "space_group": "Fm-3m", "share_of_atoms": 0.333, "formation_energy_eV_per_atom": -1.823, "structure_is_from": "the Materials Project"}, {"formula": "IrP2", "space_group": "P2_1/c", "share_of_atoms": 0.25, "formation_energy_eV_per_atom": -0.829, "structure_is_from": "the Materials Project"}], "energy_above_that_mixture_meV_per_atom": 78}, "notes_on_the_results": {"notes": ["The states at the Fermi level are averaged over about 0.1 eV. The mesh of k-points doesn't resolve so few, so they and the Sommerfeld coefficient are only rough.", "Through its 6 P, La shares edges with 6 La and 6 Ir, and corners with 6 Ir. Through its 6 P, Ir shares edges with 6 La and 6 Ir, and corners with 6 La.", "No lower state came from starting with parallel spins.", "Any gap is under 0.05 eV, as the valence and conduction bands touch or nearly do.", "With spin–orbit coupling it has no gap, as the valence and conduction bands overlap by at least 0.03 eV. Without it there is none, as they touch.", "Its bands, in r²SCAN, touch or overlap only slightly, and that functional can close a real gap."]}, "run_times": {"relaxation_and_ground_state": ["The learned potential PET-MAD, first guess at the structure, which DFT may not use (4 atoms): 13 s on 4 vCPUs (AMD EPYC).", "r²SCAN single point, 5 runs (4 atoms): from 5 s (500 k-points, light settings) to 9 s (500 k-points, spin-polarised, light settings) on 4 vCPUs (AMD EPYC), summing to 34 s.", "r²SCAN relaxation (4 atoms, 675 k-points, 6 steps): 12 s on 4 vCPUs (AMD EPYC).", "r²SCAN relaxation (4 atoms, 2,916 k-points, 2 steps): 10 s on 16 vCPUs (AMD EPYC).", "r²SCAN single point with band energies, 2 runs (4 atoms, 700 k-points): 5 s (bands at 6 k-points) and 13 s (bands at 301 k-points) on 4 vCPUs (AMD EPYC).", "r²SCAN single point with band energies (4 atoms, 700 k-points, bands at 969 k-points): 6 s on 16 vCPUs (AMD EPYC).", "r²SCAN single point with density of states (4 atoms, 2,048 k-points): 16 s on 4 vCPUs (AMD EPYC).", "r²SCAN+SOC single point with density of states (4 atoms, 2,048 k-points): 14 s on 16 vCPUs (AMD EPYC).", "r²SCAN+SOC single point with band energies (4 atoms, 2,048 k-points, bands at 9 k-points): 14 s on 16 vCPUs (AMD EPYC).", "Together these used 18 vCPU-minutes."]}}